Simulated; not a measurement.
{"formula": "Tl2BiU3O12", "space_group": "R-3m", "property": "refractive index and optical absorption", "method": {"name": "r²SCAN by independent particles, moved to HSE06's gap, without excitons, local fields, phonons or spin–orbit coupling", "program": "dft", "known_error": "We have no test on magnets, and in our tests on 54 other crystals with direct gaps over 1.2 eV, it missed the refractive index measured below the gap by 3% on average."}, "notes": ["The onsets share the error of HSE06's gap. We have no test on such magnets, and in our tests on 44 magnetic insulators of 3d metals HSE06 missed the measured gap by 0.7 eV on average.", "The remaining notes are on the crystal's structure and ground state.", "r²SCAN can choose the wrong magnetic order, or give one to a crystal that really has none."], "caution": "The crystal's structure or ground state is in some doubt; see the notes after the results.", "structure": {"cell": {"a": 8.037, "c": 19.278}, "sites": [["Tl", "6c", 0, 0, 0.3202], ["Bi", "3a", 0, 0, 0], ["U", "9d", 0.5, 0, 0.5], ["O", "18h", 0.1198, 0.8802, 0.1877], ["O", "18h", 0.1321, 0.8679, 0.9342]], "relaxed_in": "r²SCAN", "starting_structure": "a calculated one from the Alexandria database"}, "values": {"refractive_index_at_long_wavelengths": 2.24, "electronic_permittivity": 5.01, "refractive_index_at_589_nm": 2.96, "refractive_index_at_589_nm_by_polarisation": {"across c": 2.44, "along c": 4.0}, "birefringence_at_long_wavelengths": 0.237, "birefringence_at_589_nm": 1.559, "abbe_number": null, "onset_of_direct_absorption_at_1_per_μm_eV": 2.05, "onset_above_band_gap_eV": 1.32, "onset_of_direct_absorption_at_10_per_μm_eV": 2.11, "direct_absorption_at_589_nm_per_μm": 9.8, "efficiency_of_an_ideal_solar_cell_0.5_μm_thick_by_direct_absorption_percent": 5.2}, "ground_state": {"method": "r²SCAN", "program": "dft", "energy_above_hull_meV_per_atom": 94, "magnetic_order": "ferromagnetic", "kind_of_order_is_decided_in_this_method": false}, "notes_on_the_results": {"notes": ["Every transition is moved up by 0.75 eV, which makes the least direct gap 2.01 eV, as in HSE06. The band gap in HSE06 is 0.73 eV, and without a phonon or the flip of a spin nothing is absorbed between the two.", "The transition across r²SCAN's least direct gap, at Γ, is forbidden or nearly so: its Kane energy 2|p|²/m is under 0.01 eV. The first transition at that point whose mean Kane energy is 1 eV or more lies 0.91 eV higher. But absorption is strong just above that gap, so the transition across the least direct gap doesn't describe the edge.", "The polarisations' onsets lie close together: their spread, from where one reaches 1 per μm to where all do, is 0.06 eV.", "Up to 9 eV, the mean ε₂, smoothed by 0.1 eV, has peaks of 2.7 at 2.2 eV, 2.2 at 2.9 eV, 3.6 at 4.1 eV and 6.3 at 7.5 eV.", "Light of 589 nm lies above the direct gap, so the index there is the real part of a complex one, which we haven't tested and which can change fast with the wavelength. The mean index doesn't rise from 656 nm to 486, where it is 2.52 and 2.39, so it has no Abbe number.", "The mean indices, the absorption, its onsets and the efficiency are from n and k averaged over the three principal polarisations, whose permittivities are the eigenvalues of the complex tensor. The electronic permittivity is the mean of those eigenvalues in the static limit, and so needn't be the mean index squared. At 589 nm the three polarisations have indices of 2.44, 2.44 and 4.00, and coefficients 4πk/λ of 1.5, 1.5 and 27 per μm. Where the polarisations differ much, a real film or powder can be far from their mean, depending on its grains' size and orientation.", "Sunlight (AM1.5G) offers 59.2 mA/cm² above the band gap of 0.73 eV, of which a film 500 nm thick on a mirror, with no reflection at its front, absorbs 13.7 by direct transitions. With only the radiative loss of a perfect absorber with that gap, a film's efficiency would be 5.2%.", "In a magnet one shift for all transitions is crude, and those within an ion's own shell, which colour many such crystals, are missing. If p, d or f levels of Tl, Bi and uranium form a band edge, spin–orbit coupling mixes them, which can brighten a weak or forbidden transition, though not one that parity forbids. r²SCAN misplaces the f levels of uranium, so the transitions from or to them are unreliable.", "The remaining notes are on the crystal's structure and ground state.", "The magnetic order is undecided, since a rougher run with opposed spins, which are slight within the atomic spheres, ended near or below parallel spins and wasn't followed up.", "In r²SCAN, a gap as narrow as this crystal's is often half the real one, or less."]}, "run_times": {"this_property": ["HSE06 single point with band energies (18 atoms, 3×3×3 k-mesh, bands at 6 k-points, spin-polarised): 6.3 min on 16 vCPUs (Intel Xeon).", "PBEsol+U single point (18 atoms, 2×2×2 k-mesh, spin-polarised): 29 s on 4 vCPUs (Intel Xeon).", "HSE06 single point (18 atoms, 3×3×3 k-mesh, spin-polarised): 85 s on 16 vCPUs (Intel Xeon).", "r²SCAN single point with independent-particle optics, 2 runs (18 atoms, 5×5×5 k-mesh, spin-polarised): 31 s (1 k-point for the optics, 62 empty bands) and 5.8 min (106 empty bands, k·p interpolation between the k-points) on 16 vCPUs (Intel Xeon).", "Together these used 3.8 vCPU-hours."]}}